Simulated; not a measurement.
{"formula": "Ba2Pt4AgGe3", "space_group": "P-4m2", "property": "electric field gradients and quadrupole couplings", "method": {"name": "r²SCAN", "program": "dft", "known_error": "These runs use's own PAW data, which differ from the ground state's."}, "notes": ["The gradients are for atoms at rest. Vzz is the tensor's principal value of largest size. A coupling is the size of eQVzz/h, for the isotope's tabulated quadrupole moment Q (Stone, IAEA, INDC(NDS)-0833, 2021). A site's number counts its element's sites in the structure's order.", "Spin–orbit coupling is left out, which can move the gradients at and beside Pt. In our tests it moved some heavy elements' by next to nothing, and Bi's in Bi₂Se₃ by over half."], "caution": "Some of these results are doubtful; see the notes after them.", "structure": {"cell": {"a": 4.54, "c": 10.314}, "sites": [["Ba", "2g", 0, 0.5, 0.2531], ["Pt", "1a", 0, 0, 0], ["Pt", "1b", 0.5, 0.5, 0], ["Pt", "2g", 0, 0.5, 0.6406], ["Ag", "1c", 0.5, 0.5, 0.5], ["Ge", "1d", 0, 0, 0.5], ["Ge", "2g", 0, 0.5, 0.8846]], "relaxed_in": "r²SCAN", "starting_structure": "a calculated one from the Alexandria database"}, "values": {"sites": {"Ba": {"Vzz_1e21_V_per_m2": -2.72, "asymmetry": 0.35, "isotope": "137Ba", "quadrupole_coupling_size_MHz": 15.5, "highest_NQR_line_MHz": 7.91}, "Pt1": {"Vzz_1e21_V_per_m2": 16.2, "asymmetry": 0.0, "Vzz_axis": "along c"}, "Pt2": {"Vzz_1e21_V_per_m2": 16.2, "asymmetry": 0.0, "Vzz_axis": "along c"}, "Pt3": {"Vzz_1e21_V_per_m2": 13.9, "asymmetry": 0.81, "Vzz_axis": "at right angles to c"}, "Ag": {"Vzz_1e21_V_per_m2": 4.2, "asymmetry": 0.0}, "Ge1": {"Vzz_1e21_V_per_m2": -6.25, "asymmetry": 0.0, "isotope": "73Ge", "quadrupole_coupling_size_MHz": 29.6, "highest_NQR_line_MHz": 4.94}, "Ge2": {"Vzz_1e21_V_per_m2": -3.59, "asymmetry": 0.3, "isotope": "73Ge", "quadrupole_coupling_size_MHz": 17.0, "highest_NQR_line_MHz": 2.81}}}, "ground_state": {"method": "r²SCAN", "program": "dft", "energy_above_hull_meV_per_atom": 71, "magnetic_order": "none"}, "notes_on_the_results": {"notes": ["By Löwdin's projections in the DFT code, Pt1's d orbitals hold 9.03 electrons, and dxy + dx²−y² − (dxz + dyz)/2 − dz² is −0.08, with z along the axis of Vzz; Pt2's d orbitals hold 9.03 electrons, and dxy + dx²−y² − (dxz + dyz)/2 − dz² is −0.07, with z along the axis of Vzz; Pt3's d orbitals hold 9.10 electrons, and dxy + dx²−y² − (dxz + dyz)/2 − dz² is −0.12, with z along the axis of Vzz. These counts move charge from anions to cations, so they compare only between sites with like neighbours, and to about 0.03 electron. A positive imbalance makes Vzz more positive, but uneven p orbitals, which aren't counted, often outweigh it.", "The gradient at Pt1, Pt2 and Pt3 is what is left of large parts that cancel.", "At Ba, Ag, Ge1 and Ge2, a coarser mesh of k-points may change the gradient by up to a quarter, or by 0.04 × 10²¹ V/m² where it is small.", "We haven't compared a gradient at Pt1, Pt2 and Pt3 with measurement, so the known error doesn't cover it.", "Where the asymmetry is near 1, Vzz's sign and axis say little."]}, "run_times": {"this_property": ["r²SCAN single point with electric field gradients (10 atoms, 1,960 k-points): 3.5 min on 4 vCPUs (Intel Xeon).", "r²SCAN single point with electric field gradients on a coarser k-mesh as a check (10 atoms, 968 k-points): 96 s on 4 vCPUs (Intel Xeon).", "r²SCAN single point (10 atoms, 432 k-points): 52 s on 4 vCPUs (AMD EPYC).", "Together these used 24 vCPU-minutes."]}}